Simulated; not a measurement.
{"formula": "BiMn2PtO8", "space_group": "Cmmm", "property": "magnetic moments under pressure", "method": {"name": "r²SCAN+U (U = 1.7 eV on Mn), from cells of slightly less and more volume with the shape and atoms relaxed, at 0 K", "program": "dft", "known_error": "In our tests of r²SCAN on three strongly magnetic metals, the net moment's fall with pressure was within 12% of the measured one in two of them, but three times too small in YFe₂, and in 29 crystals whose d ln m/d ln V was 1 or more, another meta-GGA found no magnetic order in half, and typically differed by a factor of two in the rest."}, "notes": ["The values leave out spin–orbit coupling.", "The remaining notes are on the crystal's structure and ground state.", "r²SCAN+U can choose the wrong magnetic order, or give one to a crystal that really has none."], "caution": "The crystal's structure or ground state is in some doubt; see the notes after the results.", "values": {"log_moment_slope_with_log_volume": 0.55, "hydrostatic_bulk_modulus_GPa": 206}, "structure": {"cell": {"a": 6.446, "b": 6.486, "c": 6.327}, "sites": [["Bi", "2a", 0, 0, 0], ["Mn", "4l", 0, 0.5, 0.2607], ["Pt", "2d", 0, 0, 0.5], ["O", "4i", 0, 0.3221, 0], ["O", "4j", 0, 0.3106, 0.5], ["O", "8o", 0.2035, 0, 0.2632]], "relaxed_in": "r²SCAN+U (U = 1.7 eV on Mn)", "starting_structure": "a calculated one from the Alexandria database"}, "ground_state": {"method": "r²SCAN+U", "program": "dft", "energy_above_hull_meV_per_atom": 93, "magnetic_order": "ferromagnetic"}, "notes_on_the_results": {"notes": ["With 2% less and more volume (steps of 0.02 in ln V), and the shape and atoms relaxed, in the same magnetic order, the pressure changes by +4.32 and −3.90 GPa, which is a bulk modulus of 206 GPa. Each 1% of volume changes a by 0.42%, b by 0.38% and c by 0.20%.", "The integral of the spin density's size, which is 0.66 μB per atom, changes by −1.05% when squeezed and by +1.15% when stretched, so d ln m/d ln V is 0.55. The net moment doesn't change.", "The remaining notes are on the crystal's structure and ground state.", "The crystal comes out as a metal with its U, which suits insulators: a U favours moments, and an order of charges or orbitals that would open a gap can be missed."]}, "run_times": {"this_property": ["r²SCAN+U relaxation in a fixed cell, 6 runs (12 atoms, 640 k-points, spin-polarised): from 18 s (2 steps) to 46 s (3 steps) on 16 vCPUs, summing to 2.8 min."]}}